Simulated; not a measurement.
{"formula": "PrB6", "space_group": "Pm-3m", "property": "electric field gradients and quadrupole couplings", "method": {"name": "r²SCAN", "program": "our DFT code", "known_error": "In our tests on 74 crystals, 83 quadrupole couplings of various elements lay typically 10% from the measured ones, and within 25% four times in five, though small ones can be far off."}, "notes": ["The gradients are for atoms at rest. Vzz is the tensor's principal value of largest size. A coupling is the size of eQVzz/h, for the isotope's tabulated quadrupole moment Q (Stone, IAEA, INDC(NDS)-0833, 2021).", "In our tests on five metals of lanthanides with 4f in the core, each relaxed in both codes, our DFT code's and VASP's gradients at atoms other than the lanthanide and Pt differed by up to a quarter, and small ones and their asymmetries by more.", "Any hyperfine field from the 4f moments of Pr is left out.", "The remaining notes are on the crystal's structure and ground state.", "Pr is calculated as trivalent, with its 4f electrons held in the core, so their moment and levels are left out. Its PAW file is pslibrary's, regenerated with an added f projector that was set by agreement with VASP."], "structure": {"cell": {"a": 4.141}, "sites": [["Pr", "1a", 0, 0, 0], ["B", "6f", 0.2001, 0.5, 0.5]], "relaxed_in": "r²SCAN", "starting_structure": "a measured one from the Crystallography Open Database"}, "values": {"sites": {"Pr": {"Vzz_1e21_V_per_m2": 0.0}, "B": {"Vzz_1e21_V_per_m2": -1.07, "asymmetry": 0.0, "Vzz_axis": "along ⟨100⟩ (towards a neighbouring B)", "isotope": "11B", "quadrupole_coupling_size_MHz": 1.05, "highest_NQR_line_MHz": 0.525}}}, "ground_state": {"method": "r²SCAN", "program": "our DFT code", "energy_above_hull_meV_per_atom": 0, "magnetic_order_without_4f_moments": "none"}, "notes_on_the_results": {"notes": ["Among the atoms of B, Vzz lies along 3 different directions.", "By Löwdin's projections, B's p orbital along the axis of Vzz holds 0.92 electrons, and the two across it 0.79 each on average. These counts move charge from anions to cations, so they compare only between sites with like neighbours, and to about 0.03 electron. In our tests an imbalance of under 0.2 electron followed the gradient poorly."]}, "run_times": {"this_property": ["Our DFT code, r²SCAN single point with electric field gradients, 2 runs (7 atoms): 4 s (2,916 k-points) and 5 s (5,488 k-points) on 4 vCPUs (AMD EPYC).", "Our DFT code, r²SCAN single point (7 atoms, 1,372 k-points): 3 s on 4 vCPUs (AMD EPYC).", "Together these used 48 vCPU-seconds."]}}